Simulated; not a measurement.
{"material": "Co(0001) on Si₃N₄(10−10) (β-silicon nitride structure)", "family": "metal films on covalent crystals", "design": {"metal": "Co(0001)", "substrate": "Si3N4(10-10)"}, "interface": "Co(0001) on Si₃N₄(10−10) (β-silicon nitride structure)", "metal_structure": "hcp", "model": "A clean film on a clean face, at 0 K. It is strained to a common cell with at least six of its atoms to a layer, and never to a smaller one or a multiple of that, even where the two lattices match, so it usually meets the face at many different sites. The work of adhesion is the work to part them, or twice the metal's surface energy if that is less. The contact angle follows from it by the Young–Dupré equation.", "method": "r²SCAN+rVV10 with PAW at 450 eV, in the DFT code. The learned potential PET-MAD searched for the face's reconstruction and the film's placing, and DFT relaxed the lowest that it found, with the ceramic's lower half held and the film's outer layers rigid. There is no dipole correction. Each material's crystal and surface energy, and an insulator's band edges, were calculated once beforehand, and aren't among this design's timed runs.", "check_against_measurements": {"summary": "This method failed its check. The work of adhesion was compared with published wetting, mostly read at second hand. Nearly all is of liquid drops, whose works were divided by 0.78, the median ratio of the liquids' measured tensions to the calculated surface energies. On 27 pairs, changes were 0.65 J/m² off, where 0.45 was allowed and predicting none gives 0.61, and the values were 0.7 J/m² too high on average, perhaps because the measured faces were oxidised. Changes of metal on one crystal were 0.44 off, against 0.70, and changes of crystal 0.92, against 0.36. The angle was not scored, and the height and the barrier are unchecked. Only six of the listed crystals were compared, and no film of Sb, Bi or a compound.", "properties": {}}, "warnings": ["The pair was screened for reactions by a potential with no spin, which can miss this metal's."], "caution": "Some of these results are doubtful; see the notes after them.", "work_of_adhesion_J_per_m2": 2.53, "work_to_part_J_per_m2": 2.53, "work_to_part_before_sides_relax_J_per_m2": 3.86, "work_to_part_by_PET_MAD_J_per_m2": 2.69, "given_back_as_sides_relax_J_per_m2": {"film": 0.39, "ceramic": 0.94}, "contact_angle_degrees": 90, "metal_surface_energy_J_per_m2": 2.55, "ceramic_surface_energy_mean_of_both_faces_J_per_m2": 2.86, "first_layer_above_highest_ceramic_atom_angstrom": 1.8, "first_layer_to_nearest_ceramic_atom": {"Co–Si": {"least_angstrom": 2.18, "mean_angstrom": 2.7, "film_atoms": 12, "film_atoms_near_the_least": 4, "near_means_within_angstrom": 0.35}, "Co–N": {"least_angstrom": 1.94, "mean_angstrom": 2.52, "film_atoms": 12, "film_atoms_near_the_least": 5, "near_means_within_angstrom": 0.35}}, "in_the_top_angstrom_of_a_cell_of_the_bare_face": "3 N and 3 Si", "area_angstrom2": 66.2, "film_principal_strains": [0.0272, 0.0205], "angle_as_laid_between_film_shortest_in_plane_bond_and_face_shortest_repeat_degrees": 30.2, "k_mesh": [4, 3, 1], "electron_barrier_with_HSE06_edges_eV": 3.55, "ceramic_HSE06_gap_on_its_mesh_eV": 5.77, "barrier_range_over_the_middle_atoms_eV": 0.88, "barrier_definition": "The bulk's HSE06 conduction edge, lined up on the electrostatic potential at the slab's middle atoms, less the slab's r²SCAN+rVV10 Fermi level. The range is the span of those atoms' line-ups. That span is between single sites of a thin, relaxed slab, and isn't the mean's error. In 173 test designs the innermost atoms alone moved the mean by at most about 0.25 eV.", "bulk_HSE06_and_r2SCAN_edges_seconds_on_16_CPUs": 40, "structure_relaxed_by_PET_MAD": {"cell_angstrom": [[-7.595, 0.0, 0.0], [0.0, -8.712, 0.0], [0.0, 0.0, 30.022]], "elements": ["Si", "Si", "Si", "N", "N", "N", "N", "N", "N", "N", "N", "N", "Si", "Si", "Si", "Si", "Si", "Si", "N", "N", "N", "N", "N", "N", "Si", "Si", "Si", "Si", "Si", "Si", "N", "N", "N", "N", "N", "N", "N", "N", "N", "Si", "Si", "Si", "Si", "Si", "Si", "N", "N", "N", "N", "N", "N", "N", "N", "N", "Si", "Si", "Si", "Si", "Si", "Si", "N", "N", "N", "N", "N", "N", "Si", "Si", "Si", "Si", "Si", "Si", "N", "N", "N", "N", "N", "N", "N", "N", "N", "Si", "Si", "Si", "Co", "Co", "Co", "Co", "Co", "Co", "Co", "Co", "Co", "Co", "Co", "Co", "Co", "Co", "Co", "Co", "Co", "Co", "Co", "Co", "Co", "Co", "Co", "Co", "Co", "Co", "Co", "Co", "Co", "Co", "Co", "Co", "Co", "Co", "Co", "Co", "Co", "Co", "Co", "Co", "Co", "Co", "Co", "Co", "Co", "Co", "Co", "Co"], "positions_angstrom": [[-6.897, -5.082, 6.013], [-6.897, -2.178, 6.013], [-6.897, -7.986, 6.013], [-3.353, -3.631, 5.623], [-3.353, -0.727, 5.623], [-3.353, -6.535, 5.623], [-6.223, -3.63, 5.5], [-6.223, -0.726, 5.5], [-6.223, -6.534, 5.5], [-0.947, -5.082, 6.26], [-0.947, -2.178, 6.26], [-0.947, -7.986, 6.26], [-1.952, -3.63, 6.452], [-1.952, -0.726, 6.452], [-1.952, -6.534, 6.452], [-4.714, -3.63, 6.474], [-4.714, -0.726, 6.474], [-4.714, -6.534, 6.474], [-5.263, -5.082, 7.446], [-5.263, -2.178, 7.446], [-5.263, -7.986, 7.446], [-2.349, -3.63, 8.165], [-2.349, -0.726, 8.165], [-2.349, -6.534, 8.165], [-2.426, -5.082, 9.063], [-2.426, -2.178, 9.063], [-2.426, -7.986, 9.063], [-5.419, -5.082, 9.233], [-5.419, -2.178, 9.233], [-5.419, -7.986, 9.233], [-6.279, -3.63, 9.655], [-6.279, -0.726, 9.655], [-6.279, -6.534, 9.655], [-1.037, -5.082, 10.09], [-1.037, -2.178, 10.09], [-1.037, -7.986, 10.09], [-3.875, -5.082, 10.01], [-3.875, -2.178, 10.01], [-3.875, -7.986, 10.01], [-0.212, -3.63, 10.495], [-0.212, -0.726, 10.495], [-0.212, -6.534, 10.495], [-3.642, -5.083, 11.736], [-3.645, -2.176, 11.734], [-3.645, -7.99, 11.734], [-7.585, -3.614, 12.203], [-7.583, -0.723, 12.207], [-7.585, -6.547, 12.203], [-2.816, -3.627, 12.206], [-2.811, -0.726, 12.202], [-2.816, -6.539, 12.206], [-5.189, -5.083, 12.518], [-5.186, -2.174, 12.526], [-5.186, -7.992, 12.526], [-6.038, -3.628, 12.948], [-6.04, -0.727, 12.961], [-6.038, -6.537, 12.949], [-1.397, -3.623, 13.206], [-1.393, -0.726, 13.205], [-1.397, -6.545, 13.207], [-1.384, -5.085, 14.118], [-1.422, -2.161, 14.168], [-1.426, -8.004, 14.172], [-6.305, -3.63, 14.667], [-6.332, -0.726, 14.69], [-6.306, -6.537, 14.667], [-6.365, -5.083, 15.627], [-6.42, -2.194, 15.629], [-6.416, -7.971, 15.632], [-1.622, -5.08, 15.826], [-1.693, -2.174, 15.879], [-1.69, -7.991, 15.886], [-2.552, -3.64, 16.092], [-2.566, -0.728, 16.368], [-2.544, -6.522, 16.114], [-4.891, -5.085, 16.587], [-4.997, -2.214, 16.622], [-4.991, -7.954, 16.625], [-0.123, -5.075, 16.64], [-0.181, -2.135, 16.744], [-0.176, -8.019, 16.747], [-4.006, -3.622, 16.987], [-4.17, -0.729, 17.102], [-4.004, -6.545, 17.002], [-5.753, -11.442, 18.634], [-7.322, -13.782, 18.536], [-5.723, -7.478, 18.636], [-7.397, -9.433, 18.076], [-8.288, -11.588, 18.567], [-9.704, -13.794, 18.775], [-8.256, -7.279, 18.588], [-9.759, -9.455, 18.573], [-10.898, -11.655, 18.96], [-4.674, -13.798, 18.646], [-10.903, -7.256, 18.976], [-4.488, -9.456, 19.178], [-5.97, -10.21, 20.658], [-7.065, -12.352, 20.501], [-5.935, -14.538, 20.534], [-7.072, -8.012, 20.538], [-8.319, -10.157, 20.492], [-9.475, -12.359, 20.605], [-8.372, -14.562, 20.549], [-9.477, -8.051, 20.595], [-10.705, -10.169, 20.724], [-4.666, -12.335, 20.645], [-10.935, -14.399, 20.645], [-4.627, -7.861, 20.732], [-5.825, -11.594, 22.518], [-7.09, -13.772, 22.518], [-5.825, -7.238, 22.518], [-7.09, -9.416, 22.518], [-8.356, -11.594, 22.518], [-9.622, -13.772, 22.518], [-8.356, -7.238, 22.518], [-9.622, -9.416, 22.518], [-10.888, -11.594, 22.518], [-4.559, -13.772, 22.518], [-10.888, -7.238, 22.518], [-4.559, -9.416, 22.518], [-5.825, -10.142, 24.522], [-7.09, -12.32, 24.522], [-5.825, -14.498, 24.522], [-7.09, -7.964, 24.522], [-8.356, -10.142, 24.522], [-9.622, -12.32, 24.522], [-8.356, -14.498, 24.522], [-9.622, -7.964, 24.522], [-10.888, -10.142, 24.522], [-4.559, -12.32, 24.522], [-10.888, -14.498, 24.522], [-4.559, -7.964, 24.522]]}, "structure_relaxed_by_DFT": {"cell_angstrom": [[-7.595, 0.0, 0.0], [0.0, -8.712, 0.0], [0.0, 0.0, 30.022]], "elements": ["Si", "Si", "Si", "N", "N", "N", "N", "N", "N", "N", "N", "N", "Si", "Si", "Si", "Si", "Si", "Si", "N", "N", "N", "N", "N", "N", "Si", "Si", "Si", "Si", "Si", "Si", "N", "N", "N", "N", "N", "N", "N", "N", "N", "Si", "Si", "Si", "Si", "Si", "Si", "N", "N", "N", "N", "N", "N", "N", "N", "N", "Si", "Si", "Si", "Si", "Si", "Si", "N", "N", "N", "N", "N", "N", "Si", "Si", "Si", "Si", "Si", "Si", "N", "N", "N", "N", "N", "N", "N", "N", "N", "Si", "Si", "Si", "Co", "Co", "Co", "Co", "Co", "Co", "Co", "Co", "Co", "Co", "Co", "Co", "Co", "Co", "Co", "Co", "Co", "Co", "Co", "Co", "Co", "Co", "Co", "Co", "Co", "Co", "Co", "Co", "Co", "Co", "Co", "Co", "Co", "Co", "Co", "Co", "Co", "Co", "Co", "Co", "Co", "Co", "Co", "Co", "Co", "Co", "Co", "Co"], "positions_angstrom": [[-6.897, -5.082, 6.013], [-6.897, -2.178, 6.013], [-6.897, -7.986, 6.013], [-3.353, -3.631, 5.623], [-3.353, -0.727, 5.623], [-3.353, -6.535, 5.623], [-6.223, -3.63, 5.5], [-6.223, -0.726, 5.5], [-6.223, -6.534, 5.5], [-0.947, -5.082, 6.26], [-0.947, -2.178, 6.26], [-0.947, -7.986, 6.26], [-1.952, -3.63, 6.452], [-1.952, -0.726, 6.452], [-1.952, -6.534, 6.452], [-4.714, -3.63, 6.474], [-4.714, -0.726, 6.474], [-4.714, -6.534, 6.474], [-5.263, -5.082, 7.446], [-5.263, -2.178, 7.446], [-5.263, -7.986, 7.446], [-2.349, -3.63, 8.165], [-2.349, -0.726, 8.165], [-2.349, -6.534, 8.165], [-2.426, -5.082, 9.063], [-2.426, -2.178, 9.063], [-2.426, -7.986, 9.063], [-5.419, -5.082, 9.233], [-5.419, -2.178, 9.233], [-5.419, -7.986, 9.233], [-6.279, -3.63, 9.655], [-6.279, -0.726, 9.655], [-6.279, -6.534, 9.655], [-1.037, -5.082, 10.09], [-1.037, -2.178, 10.09], [-1.037, -7.986, 10.09], [-3.875, -5.082, 10.01], [-3.875, -2.178, 10.01], [-3.875, -7.986, 10.01], [-0.212, -3.63, 10.495], [-0.212, -0.726, 10.495], [-0.212, -6.534, 10.495], [-3.631, -5.082, 11.733], [-3.633, -2.174, 11.733], [-3.634, -7.986, 11.734], [-7.604, -3.622, 12.205], [-7.605, -0.727, 12.204], [-7.608, -6.535, 12.206], [-2.812, -3.626, 12.221], [-2.809, -0.724, 12.224], [-2.812, -6.534, 12.226], [-5.206, -5.085, 12.433], [-5.205, -2.176, 12.438], [-5.207, -7.989, 12.438], [-6.033, -3.631, 12.889], [-6.039, -0.728, 12.9], [-6.037, -6.537, 12.892], [-1.398, -3.62, 13.243], [-1.394, -0.722, 13.248], [-1.4, -6.533, 13.252], [-1.423, -5.067, 14.193], [-1.431, -2.171, 14.216], [-1.417, -7.99, 14.213], [-6.252, -3.642, 14.591], [-6.292, -0.732, 14.599], [-6.269, -6.534, 14.592], [-6.227, -5.09, 15.538], [-6.242, -2.191, 15.537], [-6.251, -7.984, 15.547], [-1.444, -5.078, 15.934], [-1.464, -2.158, 15.964], [-1.455, -7.991, 15.967], [-2.288, -3.62, 16.436], [-2.305, -0.722, 16.486], [-2.292, -6.523, 16.344], [-4.693, -5.1, 16.38], [-4.69, -2.196, 16.282], [-4.684, -7.984, 16.253], [0.096, -5.082, 16.645], [0.089, -2.156, 16.704], [0.086, -8.034, 16.721], [-3.964, -3.625, 16.924], [-4.008, -0.722, 16.965], [-3.922, -6.576, 16.921], [-5.626, -11.623, 18.853], [-7.087, -13.944, 18.53], [-5.643, -7.371, 18.869], [-7.057, -9.477, 18.242], [-8.063, -11.655, 18.575], [-9.531, -13.924, 18.951], [-8.148, -7.408, 18.729], [-9.668, -9.447, 18.718], [-10.605, -11.677, 18.928], [-4.508, -13.819, 18.738], [-10.825, -7.302, 18.967], [-4.503, -9.507, 19.086], [-5.824, -10.259, 20.785], [-6.988, -12.466, 20.637], [-5.742, -14.566, 20.673], [-6.964, -8.136, 20.663], [-8.262, -10.264, 20.509], [-9.426, -12.436, 20.786], [-8.19, -14.654, 20.698], [-9.456, -8.062, 20.747], [-10.72, -10.199, 20.813], [-4.44, -12.395, 20.754], [-10.792, -14.544, 20.793], [-4.448, -8.01, 20.845], [-5.701, -11.731, 22.748], [-6.967, -13.909, 22.748], [-5.701, -7.375, 22.748], [-6.967, -9.553, 22.748], [-8.232, -11.731, 22.748], [-9.498, -13.909, 22.748], [-8.232, -7.375, 22.748], [-9.498, -9.553, 22.748], [-10.764, -11.731, 22.748], [-4.435, -13.909, 22.748], [-10.764, -7.375, 22.748], [-4.435, -9.553, 22.748], [-5.701, -10.279, 24.752], [-6.967, -12.457, 24.752], [-5.701, -14.635, 24.752], [-6.967, -8.101, 24.752], [-8.232, -10.279, 24.752], [-9.498, -12.457, 24.752], [-8.232, -14.635, 24.752], [-9.498, -8.101, 24.752], [-10.764, -10.279, 24.752], [-4.435, -12.457, 24.752], [-10.764, -14.635, 24.752], [-4.435, -8.101, 24.752]]}, "notes_on_the_results": {"warnings": ["The ceramic's top, from which the height is taken, is at its highest Si, and 0.25 Å above the bare face's. Of the atoms in its outer 1 Å, 6 of 8 Si have risen by 0.14 to 0.80 Å, 3 of 9 N have risen by 0.26 to 0.44 Å, 2 of 8 Si have sunk by 0.20 Å and 3 of 9 N have sunk by 0.33 to 0.46 Å. The rest have kept their heights within 0.1 Å."]}, "run_times": ["search of a film's placings with PET-MAD (132 atoms): 219 s on 16 vCPUs (AMD EPYC).", "r²SCAN+rVV10 relaxation of a slab (132 atoms): 1,352 s on 60 vCPUs (AMD EPYC).", "r²SCAN+rVV10 relaxation of a slab, 4 runs (48 to 84 atoms): 82 to 2,038 s each on 16 vCPUs (AMD EPYC, Intel Xeon).", "r²SCAN+rVV10 levels of a slab (132 atoms): 141 s on 60 vCPUs (AMD EPYC)."]}